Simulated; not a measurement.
{"formula": "In2Se3", "space_group": "P-3m1", "property": "dielectric response", "method": {"name": "r²SCAN perturbation theory for the field, and r²SCAN+rVV10 finite displacements for the vibrations, at 0 K", "program": "dft", "known_error": "In our tests against measurements, in r²SCAN, electronic permittivities of main-group and closed-shell compounds were typically 4% too high (65 crystals)."}, "notes": ["The indices and the reflectance, at normal incidence, hold well below the gap and above the vibrations, and the polarisability is by Clausius and Mossotti's relation. A single permittivity is a mean over directions, and the single index and the reflectance follow from the mean electronic permittivity. The principal indices are listed lowest first, and the birefringence is their spread.", "Tensors have x along a and y in the plane of a and b, and a Born tensor is that of the atom at its site's listed position, with a row for each direction of the field. An element's sites are numbered in the structure's order.", "The listed frequencies are harmonic, at Γ and transverse, with each degenerate set given once, and a negative one is imaginary. Stability away from Γ wasn't calculated.", "The remaining notes are on the crystal's structure and ground state.", "A real form can lie above another if it is made at high pressure or temperature. DFT can also misrank two forms, as r²SCAN puts rutile above anatase, and hcp Co above bcc."], "caution": "Some of these results are doubtful; see the notes after them.", "values": {"static_permittivity": null, "electronic_permittivity": 8.85, "ionic_permittivity": null, "refractive_index": 2.97, "principal_refractive_indices": [2.667, 3.117, 3.117], "birefringence": 0.45, "reflectance_below_the_gap": 0.247, "electronic_polarisability_Å3_per_formula_unit": 22.3, "static_permittivity_tensor": null, "electronic_permittivity_tensor": [[9.71, 0, 0], [0, 9.71, 0], [0, 0, 7.11]], "born_charges_e": [{"site": "In", "mean": 3.48, "tensor": [[4.19, 0, 0], [0, 4.19, 0], [0, 0, 2.06]]}, {"site": "Se1", "mean": -3.26, "tensor": [[-3.82, 0, 0], [0, -3.82, 0], [0, 0, -2.12]]}, {"site": "Se2", "mean": -1.85, "tensor": [[-2.28, 0, 0], [0, -2.28, 0], [0, 0, -1.0]]}], "infrared_active_frequencies_cm-1": [-75, 160, 169, 192], "permittivity_that_each_adds": null, "other_optical_frequencies_cm-1": [40, 94, 171, 210], "highest_polar_longitudinal_frequency_cm-1": 215}, "measured": ["Measured on In2Se3 (phase not stated): electronic permittivity 9.53.", "Measured on In2Se3 (3-layer polytype, R3m): highest zone-centre phonon 250 cm⁻¹ (295 K, micro-Raman).", "Measured on In2Se3 (3-layer polytype, R3m): highest zone-centre phonon 247.5 cm⁻¹ (powder, Raman)."], "structure": {"cell": {"a": 3.955, "c": 9.548}, "sites": [["In", "2d", "1/3", "2/3", 0.1947], ["Se", "1a", 0, 0, 0], ["Se", "2d", "1/3", "2/3", 0.6661]], "relaxed_in": "r²SCAN+rVV10", "starting_structure": "a calculated one from the Materials Project"}, "ground_state": {"method": "r²SCAN+rVV10", "program": "dft", "energy_above_hull_meV_per_atom": 20, "magnetic_order": "none"}, "notes_on_the_results": {"notes": ["The static permittivity is too unsure to count as a result. A vibration at Γ is imaginary, at 75i cm⁻¹, so in r²SCAN+rVV10 the crystal would distort, unless zero-point motion or heat holds it. The ions' response holds only at a minimum. Moving the atoms along the vibration at 75i cm⁻¹ would lower the space group to Cm or C2, or further, depending on how its components are combined. From the electrons and the real vibrations alone, the static permittivity would be 14.7 in the plane of a and b and 9.04 along c, with a mean of 12.8.", "The lowest optical vibration's kinetic energy is 88% Se and 12% In, and the highest one's 51% Se and 49% In.", "By site, the lowest vibration's kinetic energy is 83% Se1 and 12% In.", "With so narrow a gap the electronic permittivity can be far off.", "The structure's symmetry forbids piezoelectricity.", "The remaining notes are on the crystal's structure and ground state.", "The crystal lies 20 meV per atom above another structure of this formula, one built by analogy with a form of In₂S₃, in space group I4_1/amd.", "In r²SCAN+rVV10, a gap as narrow as this crystal's is often half the real one, or less."]}, "run_times": {"this_property": ["r²SCAN+rVV10 finite-difference Γ-point phonons with their ground state (5 atoms, 243 k-points): 61 s on 16 vCPUs (AMD EPYC).", "r²SCAN DFPT permittivity and Born charges with their ground state (5 atoms, 243 k-points, 1,176-point k-mesh for the field's response in a reduced basis): 3.1 min on 16 vCPUs (Intel Xeon).", "Together these used 66 vCPU-minutes."]}}